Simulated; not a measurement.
{"material": "amorphous B₀.₆Nb₀.₄O₁.₉ on InGaSb₂", "family": "amorphous insulators on silicon, germanium and other cubic channels", "design": {"channel": "InGaSb2", "host": "B", "guest": "Nb", "share": 0.4, "nitrogen": 0}, "what": "one periodic stack of amorphous B₀.₆Nb₀.₄O₁.₉ and InGaSb₂(001), with two interfaces", "formula": "Ga24In24Nb25B37O130Sb40", "method": "A stack is periodic, with two abrupt interfaces on InGaSb₂(001), and has no native oxide, interlayer, hydrogen or fixed charge. Both of the channel's faces end in Ga and In. The insulator has just enough extra anions to take the electrons of the faces' cut bonds. The channel is an unstrained, ordered cell of eight atoms, and not a random alloy. The insulator was melted and quenched between the faces by the learned potential PET-MAD, with every mass set to 25 u, under restraints that keep the channel whole, its back bonds free of anions, the anions apart and the film unpolarised. Then r²SCAN relaxed it for up to about eight steps at one k-point, with the channel's inner planes held, and lined up the two sides by the potentials at their atoms. The insulator's edges are medians over 6 cells of the glass alone, which PET-MAD quenched and r²SCAN relaxed. They are from PBE0 with 1/ε∞ of exact exchange, in one snapshot of PET-MAD's zero-point and 300 K vibrations. The channel's edges are HSE06's at r²SCAN's lattice, with the valence edge raised as spin–orbit coupling raises r²SCAN's. The code is our DFT code, but for the channel's lattice and spin–orbit shift and the glass's ε∞, which are VASP's.", "check_against_measurements": {"summary": "This method failed its check, against internal photoemission from one group on 12 channels and photoemission from seven groups on silicon. Between channels, a change in the insulator's conduction edge over the channel's valence edge was 0.68 eV off (root mean square), where 0.5 was allowed and predicting no change gives 0.70. A change of insulator was 0.69 eV off for electrons, against 0.64, and 0.87 for holes, against 0.92. Without silica, both were about twice as far off as predicting no change. Against internal photoemission, the conduction edges of insulators other than silica lay 0.5 eV too low on silicon, on average, and 0.5 eV too high on germanium. Barriers for holes were 0.7 eV too high on average, and Al₂O₃'s and HfO₂'s on silicon 0.9 to 2.3 eV too high. Nine of the alloy channels weren't compared, SiGe among them. The channel's gap, which the barrier for electrons subtracts, is unchecked, as are the density, the permittivity and the bonds.", "properties": {}}, "caveats": ["The potential feels no long-range field, and it sets where the ions near the interface end up, and so the interface's dipole. Melting eight pairs again in r²SCAN moved their mean barriers by up to 0.7 eV, and the standard errors leave that out.", "A stack has a gap if r²SCAN gives it over 0.3 eV at its one k-point. The others are averaged in, and the mean is unsound if they are the majority.", "By our own rule, a cell is partly crystallised if its cations' strongest Bragg peak is over half a perfect crystal's. Glassy ones have 0.15 to 0.4 of it, and some lie between.", "The hybrid's gaps of these glasses can miss those of real films by about 2 eV either way. Silica's is 9.9 eV against a measured 8.9 (Afanas'ev and Stesmans, 2000)."], "caution": "Some of these results are doubtful; see the notes after them.", "this_stack": {"electron_barrier_ev": 2.012, "hole_barrier_ev": 4.12, "r2scan_gap_at_one_k_point_ev": 1.014}, "mean_of_all_stacks": {"electron_barrier_ev": 1.807, "hole_barrier_ev": 4.324, "percent_with_a_gap": 90.0}, "partly_crystallised": false, "strongest_bragg_peak_of_the_cations": 0.138, "mean_atom_of_the_channel_faces": {"bonds_to_insulator_anions": 2.062, "bonds_to_insulator_cations": 0.062, "bonds_along_the_face": 0.0, "share_with_under_four_bonds": 0.062}, "largest_force_left_ev_angstrom": 0.132, "quench_ps": 13.8, "structure_from_learned_potential": {"lattice_angstrom": [[12.697, 0.0, 0.0], [0.0, 12.697, 0.0], [0.0, 0.0, 36.614]], "sites_fractional": [["Ga", 0.9703, 0.9612, 0.4238], ["In", 0.2593, 0.2839, 0.4274], ["Ga", 0.9655, 0.4896, 0.4324], ["In", 0.2619, 0.7646, 0.4462], ["Ga", 0.4595, 0.0021, 0.4369], ["In", 0.7817, 0.2534, 0.4355], ["Ga", 0.4926, 0.497, 0.4312], ["In", 0.7353, 0.7566, 0.436], ["Sb", 0.1029, 0.3857, 0.3888], ["Sb", 0.3777, 0.1337, 0.388], ["Sb", 0.1293, 0.8658, 0.392], ["Sb", 0.3813, 0.6352, 0.3927], ["Sb", 0.6228, 0.3669, 0.3939], ["Sb", 0.8801, 0.1176, 0.3852], ["Sb", 0.5939, 0.8775, 0.3938], ["Sb", 0.8635, 0.6255, 0.3889], ["Ga", 0.0002, 0.2479, 0.3459], ["In", 0.2479, 0.9991, 0.347], ["Ga", 0.0007, 0.7467, 0.3487], ["In", 0.2532, 0.507, 0.3482], ["Ga", 0.5048, 0.2506, 0.3472], ["In", 0.736, 0.9902, 0.3473], ["Ga", 0.4975, 0.748, 0.3474], ["In", 0.7431, 0.4931, 0.3463], ["Sb", 0.1164, 0.125, 0.3034], ["Sb", 0.3836, 0.375, 0.3034], ["Sb", 0.1164, 0.625, 0.3034], ["Sb", 0.3836, 0.875, 0.3034], ["Sb", 0.6164, 0.125, 0.3034], ["Sb", 0.8836, 0.375, 0.3034], ["Sb", 0.6164, 0.625, 0.3034], ["Sb", 0.8836, 0.875, 0.3034], ["Ga", 0.0, 0.0, 0.2601], ["In", 0.25, 0.25, 0.2601], ["Ga", 0.0, 0.5, 0.2601], ["In", 0.25, 0.75, 0.2601], ["Ga", 0.5, 0.0, 0.2601], ["In", 0.75, 0.25, 0.2601], ["Ga", 0.5, 0.5, 0.2601], ["In", 0.75, 0.75, 0.2601], ["Sb", 0.1164, 0.375, 0.2167], ["Sb", 0.3836, 0.125, 0.2167], ["Sb", 0.1164, 0.875, 0.2167], ["Sb", 0.3836, 0.625, 0.2167], ["Sb", 0.6164, 0.375, 0.2167], ["Sb", 0.8836, 0.125, 0.2167], ["Sb", 0.6164, 0.875, 0.2167], ["Sb", 0.8836, 0.625, 0.2167], ["Ga", 0.0, 0.25, 0.1734], ["In", 0.25, 0.0, 0.1734], ["Ga", 0.0, 0.75, 0.1734], ["In", 0.25, 0.5, 0.1734], ["Ga", 0.5, 0.25, 0.1734], ["In", 0.75, 0.0, 0.1734], ["Ga", 0.5, 0.75, 0.1734], ["In", 0.75, 0.5, 0.1734], ["Sb", 0.1164, 0.125, 0.1301], ["Sb", 0.3836, 0.375, 0.1301], ["Sb", 0.1164, 0.625, 0.1301], ["Sb", 0.3836, 0.875, 0.1301], ["Sb", 0.6164, 0.125, 0.1301], ["Sb", 0.8836, 0.375, 0.1301], ["Sb", 0.6164, 0.625, 0.1301], ["Sb", 0.8836, 0.875, 0.1301], ["Ga", 0.0064, 0.9978, 0.0874], ["In", 0.2526, 0.2422, 0.0834], ["Ga", 0.005, 0.4951, 0.0867], ["In", 0.254, 0.7467, 0.0852], ["Ga", 0.5015, 0.9979, 0.0869], ["In", 0.7526, 0.2466, 0.0876], ["Ga", 0.5015, 0.5024, 0.0872], ["In", 0.7549, 0.7436, 0.0861], ["Sb", 0.1129, 0.371, 0.0406], ["Sb", 0.3951, 0.1184, 0.041], ["Sb", 0.1362, 0.8895, 0.0428], ["Sb", 0.3851, 0.6169, 0.0409], ["Sb", 0.6105, 0.3673, 0.0473], ["Sb", 0.8858, 0.1188, 0.0463], ["Sb", 0.6117, 0.8639, 0.0456], ["Sb", 0.8953, 0.6205, 0.043], ["Ga", 0.9803, 0.2522, 0.0011], ["In", 0.3025, 0.9694, 0.9933], ["Ga", 0.0307, 0.746, 0.0077], ["In", 0.2791, 0.459, 0.9995], ["Ga", 0.4809, 0.2698, 0.9985], ["In", 0.7336, 0.0061, 0.0081], ["Ga", 0.4875, 0.759, 0.999], ["In", 0.7466, 0.4916, 0.0074], ["O", 0.8742, 0.9468, 0.8104], ["O", 0.3971, 0.1702, 0.5912], ["O", 0.3738, 0.9713, 0.7903], ["O", 0.5571, 0.912, 0.827], ["O", 0.7709, 0.0273, 0.6023], ["B", 0.6115, 0.9768, 0.6409], ["B", 0.7832, 0.6664, 0.9087], ["O", 0.9183, 0.9811, 0.8993], ["O", 0.6202, 0.6963, 0.6025], ["B", 0.0747, 0.6519, 0.465], ["O", 0.3269, 0.3912, 0.7218], ["O", 0.5898, 0.8337, 0.6973], ["O", 0.7787, 0.154, 0.4803], ["O", 0.2093, 0.9978, 0.5061], ["Nb", 0.4853, 0.5281, 0.6485], ["Nb", 0.018, 0.137, 0.687], ["O", 0.0414, 0.9987, 0.7832], ["O", 0.7848, 0.6845, 0.7723], ["Nb", 0.4697, 0.8363, 0.9169], ["O", 0.6467, 0.6045, 0.9865], ["Nb", 0.3587, 0.2066, 0.8373], ["O", 0.456, 0.1804, 0.7924], ["B", 0.3242, 0.4127, 0.6856], ["O", 0.0888, 0.6018, 0.8435], ["B", 0.3207, 0.7088, 0.5229], ["O", 0.3987, 0.8485, 0.9722], ["O", 0.6835, 0.673, 0.7181], ["O", 0.5472, 0.3309, 0.5605], ["B", 0.3467, 0.5669, 0.9231], ["Nb", 0.89, 0.8722, 0.932], ["O", 0.1842, 0.8159, 0.937], ["O", 0.5654, 0.6193, 0.5257], ["O", 0.6963, 0.6908, 0.4877], ["Nb", 0.0707, 0.4242, 0.5552], ["O", 0.8689, 0.3233, 0.977], ["B", 0.4921, 0.0678, 0.5082], ["O", 0.2738, 0.5677, 0.839], ["B", 0.8731, 0.6579, 0.6455], ["O", 0.6319, 0.821, 0.5491], ["Nb", 0.0558, 0.8863, 0.7416], ["O", 0.5557, 0.7288, 0.9523], ["B", 0.521, 0.5077, 0.7897], ["O", 0.1817, 0.0657, 0.5694], ["O", 0.2404, 0.1281, 0.8104], ["B", 0.3134, 0.9964, 0.4943], ["B", 0.628, 0.2911, 0.7204], ["B", 0.7294, 0.7311, 0.7453], ["O", 0.7765, 0.0439, 0.7193], ["B", 0.1719, 0.6475, 0.559], ["O", 0.2028, 0.0433, 0.7404], ["O", 0.1073, 0.0075, 0.8996], ["O", 0.5021, 0.4295, 0.7647], ["O", 0.9342, 0.8684, 0.6541], ["O", 0.579, 0.5606, 0.4638], ["Nb", 0.2136, 0.5177, 0.621], ["O", 0.0449, 0.0608, 0.5313], ["O", 0.8621, 0.608, 0.8932], ["O", 0.3367, 0.8885, 0.8948], ["O", 0.4699, 0.5532, 0.7056], ["O", 0.5977, 0.2611, 0.6147], ["B", 0.9597, 0.5128, 0.6131], ["O", 0.9554, 0.2376, 0.5019], ["O", 0.429, 0.3124, 0.8637], ["B", 0.1929, 0.6304, 0.8483], ["B", 0.4678, 0.5841, 0.5363], ["O", 0.1935, 0.9229, 0.8369], ["O", 0.0372, 0.3989, 0.5059], ["O", 0.9918, 0.1504, 0.8928], ["O", 0.8037, 0.9388, 0.9633], ["O", 0.4353, 0.0861, 0.8508], ["O", 0.2496, 0.1959, 0.8799], ["O", 0.1445, 0.6599, 0.9914], ["Nb", 0.6505, 0.9561, 0.7207], ["O", 0.9121, 0.7255, 0.8325], ["B", 0.7852, 0.1494, 0.7117], ["O", 0.0093, 0.0333, 0.8437], ["B", 0.6347, 0.6517, 0.954], ["Nb", 0.1948, 0.8687, 0.8842], ["O", 0.8916, 0.1448, 0.5664], ["O", 0.1721, 0.6288, 0.454], ["O", 0.8737, 0.5674, 0.6251], ["O", 0.4902, 0.6919, 0.6538], ["O", 0.5526, 0.1027, 0.5368], ["O", 0.5856, 0.5845, 0.7755], ["O", 0.9072, 0.3693, 0.4582], ["O", 0.9007, 0.8371, 0.4416], ["O", 0.3635, 0.3339, 0.9856], ["Nb", 0.8251, 0.8845, 0.6181], ["O", 0.2076, 0.4231, 0.5827], ["O", 0.1339, 0.1962, 0.7116], ["O", 0.6581, 0.1082, 0.8306], ["O", 0.6138, 0.0213, 0.6749], ["O", 0.9742, 0.7986, 0.965], ["O", 0.96, 0.0312, 0.4674], ["Nb", 0.1874, 0.6715, 0.9434], ["Nb", 0.0509, 0.1313, 0.583], ["O", 0.7269, 0.8411, 0.7485], ["O", 0.0749, 0.6183, 0.9174], ["O", 0.8754, 0.2802, 0.9135], ["B", 0.9874, 0.7886, 0.6713], ["O", 0.9632, 0.6859, 0.6637], ["O", 0.7876, 0.725, 0.6465], ["O", 0.0716, 0.2696, 0.5711], ["O", 0.0236, 0.8063, 0.8887], ["O", 0.2358, 0.3833, 0.8713], ["O", 0.2462, 0.0734, 0.9529], ["O", 0.4161, 0.4031, 0.6653], ["O", 0.7478, 0.1994, 0.9496], ["O", 0.3888, 0.6518, 0.5449], ["Nb", 0.892, 0.0982, 0.5048], ["O", 0.2353, 0.4481, 0.668], ["O", 0.3343, 0.9558, 0.4599], ["O", 0.5338, 0.9513, 0.9243], ["O", 0.0484, 0.1635, 0.9678], ["Nb", 0.8292, 0.8027, 0.8024], ["O", 0.5263, 0.2629, 0.7274], ["O", 0.0149, 0.009, 0.7057], ["O", 0.3394, 0.3376, 0.8026], ["B", 0.6502, 0.1934, 0.9673], ["B", 0.6128, 0.6231, 0.4916], ["O", 0.1597, 0.2915, 0.9229], ["B", 0.9645, 0.3343, 0.4885], ["O", 0.063, 0.8093, 0.6965], ["B", 0.2165, 0.2956, 0.8909], ["B", 0.6069, 0.8324, 0.8458], ["Nb", 0.991, 0.672, 0.8748], ["O", 0.9463, 0.4546, 0.5807], ["O", 0.4039, 0.5108, 0.8987], ["B", 0.6245, 0.7546, 0.5752], ["O", 0.5707, 0.0142, 0.7571], ["O", 0.3895, 0.0366, 0.5166], ["O", 0.3456, 0.6747, 0.9258], ["O", 0.6331, 0.567, 0.6683], ["Nb", 0.5008, 0.0346, 0.806], ["O", 0.7052, 0.8048, 0.8335], ["O", 0.9489, 0.8157, 0.7631], ["Nb", 0.6268, 0.7266, 0.6624], ["O", 0.8814, 0.1877, 0.6985], ["O", 0.4792, 0.5055, 0.8238], ["O", 0.5541, 0.7894, 0.875], ["O", 0.553, 0.0184, 0.6141], ["O", 0.888, 0.7802, 0.5032], ["B", 0.8278, 0.2702, 0.9474], ["O", 0.6279, 0.1135, 0.9902], ["O", 0.7039, 0.2156, 0.7171], ["B", 0.57, 0.351, 0.5975], ["O", 0.8213, 0.1646, 0.8648], ["O", 0.4461, 0.4797, 0.5405], ["O", 0.0573, 0.5102, 0.6281], ["O", 0.9939, 0.5818, 0.4681], ["O", 0.3588, 0.5583, 0.6226], ["O", 0.9479, 0.9971, 0.5978], ["O", 0.8307, 0.8121, 0.5776], ["Nb", 0.1404, 0.1408, 0.9295], ["B", 0.8967, 0.1992, 0.8909], ["B", 0.4874, 0.3826, 0.5348], ["O", 0.1885, 0.6506, 0.5959], ["B", 0.9729, 0.9927, 0.8124], ["O", 0.2171, 0.7153, 0.5349], ["Nb", 0.528, 0.1457, 0.5865], ["O", 0.2104, 0.7251, 0.867], ["Nb", 0.3659, 0.4506, 0.8527], ["B", 0.8633, 0.0582, 0.5872], ["O", 0.6703, 0.8818, 0.6358], ["Nb", 0.5975, 0.5325, 0.725], ["O", 0.1079, 0.5669, 0.5458], ["B", 0.2166, 0.1459, 0.7303], ["O", 0.708, 0.8907, 0.4753], ["O", 0.0507, 0.1446, 0.6367], ["Nb", 0.4024, 0.3026, 0.755], ["O", 0.8181, 0.9812, 0.5288], ["O", 0.3937, 0.3977, 0.4483], ["Nb", 0.2251, 0.9944, 0.7914], ["O", 0.697, 0.6222, 0.9246], ["O", 0.2675, 0.5242, 0.9454], ["O", 0.4661, 0.3272, 0.5042], ["O", 0.5315, 0.0639, 0.4738], ["Nb", 0.76, 0.849, 0.5175], ["O", 0.3532, 0.7523, 0.4916], ["O", 0.5577, 0.4483, 0.6122], ["O", 0.3005, 0.2704, 0.4812], ["O", 0.0497, 0.7593, 0.4715], ["B", 0.947, 0.7919, 0.4724], ["B", 0.7376, 0.135, 0.8479], ["O", 0.1783, 0.8551, 0.7653], ["B", 0.0027, 0.036, 0.8813], ["O", 0.3068, 0.1959, 0.7381], ["B", 0.3859, 0.3336, 0.4792], ["B", 0.1513, 0.038, 0.5338], ["O", 0.5785, 0.2707, 0.9618], ["O", 0.6569, 0.396, 0.7176], ["O", 0.7972, 0.7742, 0.9102]]}, "structure_after_r2scan": {"lattice_angstrom": [[12.697, 0.0, 0.0], [0.0, 12.697, 0.0], [0.0, 0.0, 36.614]], "sites_fractional": [["Ga", 0.9663, 0.9607, 0.4219], ["In", 0.2657, 0.2869, 0.4284], ["Ga", 0.9645, 0.4896, 0.4331], ["In", 0.2582, 0.7702, 0.4455], ["Ga", 0.4583, 0.0041, 0.4361], ["In", 0.7834, 0.2562, 0.4366], ["Ga", 0.4964, 0.4991, 0.4284], ["In", 0.734, 0.7579, 0.4343], ["Sb", 0.1043, 0.3838, 0.3907], ["Sb", 0.3771, 0.1362, 0.3877], ["Sb", 0.1262, 0.8657, 0.3914], ["Sb", 0.3794, 0.6389, 0.3931], ["Sb", 0.6239, 0.3645, 0.3937], ["Sb", 0.8783, 0.12, 0.3855], ["Sb", 0.5905, 0.8768, 0.3936], ["Sb", 0.8623, 0.6237, 0.3893], ["Ga", 0.0013, 0.2485, 0.3461], ["In", 0.247, 0.9993, 0.3471], ["Ga", 0.999, 0.7447, 0.3486], ["In", 0.2519, 0.507, 0.349], ["Ga", 0.5048, 0.2506, 0.3465], ["In", 0.735, 0.9902, 0.3477], ["Ga", 0.4959, 0.747, 0.3466], ["In", 0.7424, 0.492, 0.3461], ["Sb", 0.1164, 0.125, 0.3034], ["Sb", 0.3836, 0.375, 0.3034], ["Sb", 0.1164, 0.625, 0.3034], ["Sb", 0.3836, 0.875, 0.3034], ["Sb", 0.6164, 0.125, 0.3034], ["Sb", 0.8836, 0.375, 0.3034], ["Sb", 0.6164, 0.625, 0.3034], ["Sb", 0.8836, 0.875, 0.3034], ["Ga", 0.0, 0.0, 0.2601], ["In", 0.25, 0.25, 0.2601], ["Ga", 0.0, 0.5, 0.2601], ["In", 0.25, 0.75, 0.2601], ["Ga", 0.5, 0.0, 0.2601], ["In", 0.75, 0.25, 0.2601], ["Ga", 0.5, 0.5, 0.2601], ["In", 0.75, 0.75, 0.2601], ["Sb", 0.1164, 0.375, 0.2167], ["Sb", 0.3836, 0.125, 0.2167], ["Sb", 0.1164, 0.875, 0.2167], ["Sb", 0.3836, 0.625, 0.2167], ["Sb", 0.6164, 0.375, 0.2167], ["Sb", 0.8836, 0.125, 0.2167], ["Sb", 0.6164, 0.875, 0.2167], ["Sb", 0.8836, 0.625, 0.2167], ["Ga", 0.0, 0.25, 0.1734], ["In", 0.25, 0.0, 0.1734], ["Ga", 0.0, 0.75, 0.1734], ["In", 0.25, 0.5, 0.1734], ["Ga", 0.5, 0.25, 0.1734], ["In", 0.75, 0.0, 0.1734], ["Ga", 0.5, 0.75, 0.1734], ["In", 0.75, 0.5, 0.1734], ["Sb", 0.1164, 0.125, 0.1301], ["Sb", 0.3836, 0.375, 0.1301], ["Sb", 0.1164, 0.625, 0.1301], ["Sb", 0.3836, 0.875, 0.1301], ["Sb", 0.6164, 0.125, 0.1301], ["Sb", 0.8836, 0.375, 0.1301], ["Sb", 0.6164, 0.625, 0.1301], ["Sb", 0.8836, 0.875, 0.1301], ["Ga", 0.0049, 0.9999, 0.0878], ["In", 0.2507, 0.2435, 0.0833], ["Ga", 0.004, 0.4973, 0.0865], ["In", 0.2523, 0.7483, 0.0853], ["Ga", 0.4996, 0.0008, 0.0869], ["In", 0.7518, 0.247, 0.0876], ["Ga", 0.5006, 0.5045, 0.0872], ["In", 0.7543, 0.7448, 0.0859], ["Sb", 0.1112, 0.373, 0.0399], ["Sb", 0.3963, 0.1247, 0.0402], ["Sb", 0.137, 0.8958, 0.0432], ["Sb", 0.3862, 0.6222, 0.0405], ["Sb", 0.61, 0.37, 0.0471], ["Sb", 0.8837, 0.1181, 0.0457], ["Sb", 0.6133, 0.8701, 0.045], ["Sb", 0.8966, 0.625, 0.0416], ["Ga", 0.9757, 0.2542, 0.0016], ["In", 0.3002, 0.9757, 0.9935], ["Ga", 0.0282, 0.7573, 0.0075], ["In", 0.2789, 0.4635, 0.0007], ["Ga", 0.4808, 0.2795, 0.9975], ["In", 0.7296, 0.0136, 0.0057], ["Ga", 0.4884, 0.7666, 0.9993], ["In", 0.7438, 0.4983, 0.0079], ["O", 0.882, 0.939, 0.8111], ["O", 0.3901, 0.1584, 0.5928], ["O", 0.3777, 0.963, 0.7914], ["O", 0.5671, 0.9206, 0.8282], ["O", 0.7709, 0.0298, 0.6018], ["B", 0.6151, 0.9758, 0.6408], ["B", 0.7869, 0.6724, 0.9095], ["O", 0.9239, 0.9909, 0.8976], ["O", 0.6197, 0.7014, 0.6024], ["B", 0.0746, 0.6528, 0.465], ["O", 0.3189, 0.3781, 0.7191], ["O", 0.5891, 0.8331, 0.6953], ["O", 0.781, 0.1638, 0.4832], ["O", 0.2051, 0.9928, 0.5042], ["Nb", 0.4812, 0.5243, 0.6485], ["Nb", 0.02, 0.1262, 0.6873], ["O", 0.0477, 0.9858, 0.7826], ["O", 0.7779, 0.6832, 0.7731], ["Nb", 0.4741, 0.8476, 0.9182], ["O", 0.6412, 0.6091, 0.9865], ["Nb", 0.3519, 0.2113, 0.8336], ["O", 0.4598, 0.1791, 0.7897], ["B", 0.314, 0.4104, 0.6838], ["O", 0.0964, 0.6046, 0.8477], ["B", 0.2945, 0.706, 0.5223], ["O", 0.4031, 0.86, 0.9725], ["O", 0.6767, 0.6712, 0.7188], ["O", 0.5363, 0.3223, 0.5637], ["B", 0.3599, 0.5851, 0.9276], ["Nb", 0.8894, 0.884, 0.9308], ["O", 0.1853, 0.8293, 0.9388], ["O", 0.5299, 0.6424, 0.5152], ["O", 0.6866, 0.7028, 0.4869], ["Nb", 0.0567, 0.4253, 0.5601], ["O", 0.8654, 0.3256, 0.9774], ["B", 0.4857, 0.0668, 0.5079], ["O", 0.284, 0.5789, 0.8441], ["B", 0.8711, 0.6498, 0.6444], ["O", 0.6304, 0.8266, 0.5491], ["Nb", 0.0578, 0.8728, 0.7409], ["O", 0.5618, 0.7418, 0.9529], ["B", 0.5127, 0.5025, 0.7891], ["O", 0.1823, 0.0643, 0.5675], ["O", 0.2406, 0.1135, 0.81], ["B", 0.3098, 0.9913, 0.4927], ["B", 0.6321, 0.2897, 0.7204], ["B", 0.7249, 0.73, 0.7455], ["O", 0.7772, 0.0424, 0.7207], ["B", 0.1513, 0.6481, 0.5615], ["O", 0.2099, 0.0278, 0.7398], ["O", 0.1133, 0.0146, 0.8973], ["O", 0.4931, 0.4239, 0.7644], ["O", 0.9352, 0.8653, 0.6533], ["O", 0.5869, 0.5712, 0.4577], ["Nb", 0.2121, 0.5178, 0.6196], ["O", 0.0436, 0.0566, 0.531], ["O", 0.8649, 0.6109, 0.8946], ["O", 0.3394, 0.8988, 0.8951], ["O", 0.4641, 0.5442, 0.7047], ["O", 0.5887, 0.2523, 0.6177], ["B", 0.9416, 0.4963, 0.6106], ["O", 0.9752, 0.2259, 0.4941], ["O", 0.4225, 0.3226, 0.8589], ["B", 0.1985, 0.635, 0.8545], ["B", 0.4515, 0.5856, 0.5312], ["O", 0.1937, 0.9063, 0.8364], ["O", 0.0214, 0.3946, 0.5114], ["O", 0.9997, 0.1588, 0.8903], ["O", 0.797, 0.9537, 0.9588], ["O", 0.4332, 0.0926, 0.8488], ["O", 0.2439, 0.2167, 0.8745], ["O", 0.1472, 0.6756, 0.9917], ["Nb", 0.6514, 0.9546, 0.7203], ["O", 0.918, 0.7205, 0.8331], ["B", 0.7893, 0.1475, 0.7133], ["O", 0.0145, 0.0387, 0.8414], ["B", 0.636, 0.6604, 0.9546], ["Nb", 0.1978, 0.8778, 0.8866], ["O", 0.894, 0.1446, 0.5653], ["O", 0.1728, 0.6318, 0.4541], ["O", 0.865, 0.5548, 0.6269], ["O", 0.4902, 0.6861, 0.6534], ["O", 0.5439, 0.1026, 0.5371], ["O", 0.5772, 0.5802, 0.7748], ["O", 0.906, 0.3691, 0.4592], ["O", 0.8974, 0.8334, 0.4386], ["O", 0.3609, 0.3394, 0.984], ["Nb", 0.8271, 0.8863, 0.6171], ["O", 0.2073, 0.4274, 0.5809], ["O", 0.1407, 0.1803, 0.7104], ["O", 0.664, 0.1192, 0.8306], ["O", 0.6188, 0.0225, 0.6745], ["O", 0.9701, 0.8161, 0.9657], ["O", 0.951, 0.0206, 0.4674], ["Nb", 0.192, 0.6828, 0.9444], ["Nb", 0.0514, 0.1267, 0.5827], ["O", 0.7273, 0.8396, 0.7467], ["O", 0.0729, 0.6276, 0.9219], ["O", 0.8866, 0.2857, 0.9142], ["B", 0.9885, 0.7824, 0.6685], ["O", 0.9677, 0.6813, 0.6573], ["O", 0.7859, 0.7156, 0.6487], ["O", 0.0691, 0.2671, 0.5741], ["O", 0.0237, 0.8123, 0.8896], ["O", 0.2471, 0.4057, 0.8796], ["O", 0.2427, 0.0781, 0.9522], ["O", 0.4048, 0.4016, 0.6629], ["O", 0.7428, 0.2142, 0.9449], ["O", 0.3528, 0.6231, 0.5371], ["Nb", 0.894, 0.097, 0.5042], ["O", 0.2259, 0.4536, 0.6679], ["O", 0.3315, 0.9546, 0.4579], ["O", 0.5359, 0.9642, 0.9246], ["O", 0.0421, 0.1653, 0.9667], ["Nb", 0.8332, 0.796, 0.8037], ["O", 0.5292, 0.2611, 0.7238], ["O", 0.0159, 0.9984, 0.7066], ["O", 0.3238, 0.316, 0.7955], ["B", 0.6489, 0.2071, 0.9648], ["B", 0.6006, 0.6369, 0.4867], ["O", 0.1693, 0.2956, 0.9253], ["B", 0.9662, 0.329, 0.4882], ["O", 0.0609, 0.7975, 0.6953], ["B", 0.2217, 0.3095, 0.8927], ["B", 0.6129, 0.839, 0.8472], ["Nb", 0.9953, 0.6756, 0.8782], ["O", 0.9173, 0.442, 0.5785], ["O", 0.4245, 0.5273, 0.905], ["B", 0.6249, 0.7631, 0.5759], ["O", 0.5689, 0.0106, 0.756], ["O", 0.384, 0.0325, 0.5154], ["O", 0.3569, 0.6916, 0.9294], ["O", 0.6297, 0.5616, 0.6692], ["Nb", 0.5003, 0.0356, 0.8057], ["O", 0.7089, 0.8046, 0.8343], ["O", 0.9491, 0.8057, 0.7626], ["Nb", 0.6273, 0.7228, 0.6625], ["O", 0.8864, 0.1823, 0.6998], ["O", 0.4755, 0.505, 0.8238], ["O", 0.5579, 0.7991, 0.8763], ["O", 0.5525, 0.0124, 0.6142], ["O", 0.8824, 0.7827, 0.5008], ["B", 0.8286, 0.277, 0.9463], ["O", 0.6311, 0.1289, 0.989], ["O", 0.7112, 0.2171, 0.7196], ["B", 0.5633, 0.3423, 0.6003], ["O", 0.8273, 0.1774, 0.8642], ["O", 0.4735, 0.4891, 0.5462], ["O", 0.0465, 0.4841, 0.6192], ["O", 0.9967, 0.5796, 0.469], ["O", 0.3555, 0.5572, 0.6209], ["O", 0.9454, 0.9917, 0.5952], ["O", 0.8273, 0.8076, 0.5782], ["Nb", 0.1372, 0.1483, 0.9299], ["B", 0.9036, 0.2076, 0.8902], ["B", 0.4929, 0.3882, 0.5376], ["O", 0.1725, 0.6503, 0.5986], ["B", 0.9791, 0.987, 0.8119], ["O", 0.1957, 0.7182, 0.538], ["Nb", 0.5211, 0.1394, 0.5872], ["O", 0.2125, 0.724, 0.8763], ["Nb", 0.3764, 0.4674, 0.8608], ["B", 0.8623, 0.0568, 0.585], ["O", 0.6764, 0.8828, 0.6359], ["Nb", 0.5927, 0.5289, 0.7247], ["O", 0.0851, 0.5697, 0.5489], ["B", 0.2242, 0.1285, 0.728], ["O", 0.7104, 0.9018, 0.4736], ["O", 0.0475, 0.1295, 0.6371], ["Nb", 0.4012, 0.291, 0.7509], ["O", 0.8171, 0.9822, 0.5298], ["O", 0.3975, 0.4021, 0.4474], ["Nb", 0.2266, 0.9803, 0.7911], ["O", 0.7005, 0.631, 0.9258], ["O", 0.2766, 0.5408, 0.9473], ["O", 0.4738, 0.3462, 0.5044], ["O", 0.5276, 0.0653, 0.4738], ["Nb", 0.7562, 0.8538, 0.5154], ["O", 0.3291, 0.7669, 0.4952], ["O", 0.5577, 0.4411, 0.6148], ["O", 0.3124, 0.2736, 0.482], ["O", 0.0459, 0.7598, 0.47], ["B", 0.9432, 0.7921, 0.4703], ["B", 0.7427, 0.1464, 0.848], ["O", 0.1807, 0.8407, 0.764], ["B", 0.0079, 0.0436, 0.8791], ["O", 0.3177, 0.1766, 0.7327], ["B", 0.3939, 0.3413, 0.4794], ["B", 0.1502, 0.034, 0.5324], ["O", 0.5749, 0.2825, 0.9598], ["O", 0.6583, 0.3956, 0.7188], ["O", 0.803, 0.7798, 0.9092]]}, "definitions": "The barrier for holes is the channel's valence edge less the insulator's, and that for electrons is the insulator's conduction edge less the channel's. By our own rule, the glass's valence edge passes over one filled level for every 20 anions, which in oxides usually puts it 0.2 to 0.7 eV under the highest, and with nitrogen can put it further. Its conduction edge passes over up to as many empty levels that are spread over fewer than ten atoms.", "notes_on_the_results": {"caveats": ["The channel has next to no gap in this calculation, and any that the real one has would lower the barrier for electrons."]}, "run_times": ["r²SCAN and HSE06 on the channel's crystal in our DFT code (8 atoms): 296 s on 16 vCPUs (Intel Xeon).", "melt, quench and vibrations of the glass with PET-MAD, 6 runs (116 atoms): 2,376 to 4,167 s each on 4 vCPUs (AMD EPYC).", "r²SCAN relaxation of the glass in our DFT code, 6 runs (116 atoms): 283 to 1,138 s each on 16 vCPUs (AMD EPYC, Intel Xeon).", "levels of the glass in our DFT code, once with HSE06 and twice with dielectric-dependent PBE0, 6 runs (116 atoms): 295 to 1,042 s each on 16 vCPUs (AMD EPYC, Intel Xeon).", "melt and quench of the insulator on the channel with PET-MAD, 10 runs (280 atoms): 1,260 to 12,471 s each on 16 vCPUs (AMD EPYC).", "r²SCAN relaxation of the stack in our DFT code, 10 runs (280 atoms): 520 to 901 s each on 16 vCPUs (AMD EPYC, Intel Xeon)."]}